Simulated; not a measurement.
{"formula": "BaTiTeO6", "space_group": "P-31c", "property": "Bader charges", "method": {"name": "r²SCAN, with Bader's analysis of the density", "program": "our DFT code", "known_error": "In our tests on over 100 crystals, our DFT code's and VASP's mean charges of an element differed by 0.01 e in the median, and by about 0.3 e at most, in perchlorates, where our DFT code's match a calculation with all the electrons."}, "notes": ["A Bader charge is not an oxidation state: in a salt it's usually smaller, and in an alloy it also counts how the atoms share the space.", "Our own script averages the atoms' charges, and gives any maximum of the density on a bond between two like atoms of a non-metal or metalloid to those atoms.", "The values leave out spin–orbit coupling.", "The remaining notes are on the crystal's structure and ground state.", "In a wide-gap oxide of Ti, V, Nb, Ta, Mo or W, the gap in r²SCAN is typically 0 to 15% below the measured edge of absorption, by our tests."], "structure": {"cell": {"a": 5.233, "c": 11.494}, "sites": [["Ba", "2b", 0, 0, 0], ["Ti", "2c", "1/3", "2/3", 0.25], ["Te", "2d", "2/3", "1/3", 0.25], ["O", "12i", 0.0058, 0.3938, 0.6548]], "relaxed_in": "r²SCAN", "starting_structure": "a calculated one from the Alexandria database"}, "values": {"mean_charges_e": {"Ba": 1.72, "Ti": 2.35, "Te": 3.42, "O": -1.25}, "mean_basin_volumes_Å3": {"Ba": 25.8, "Ti": 6.9, "Te": 8.6, "O": 15.8}}, "ground_state": {"method": "r²SCAN", "program": "our DFT code", "energy_above_hull_meV_per_atom": 0, "magnetic_order": "none"}, "run_times": {"this_property": ["Our DFT code, r²SCAN single point with Bader charges (18 atoms, 196 k-points): 35 s on 4 vCPUs (AMD EPYC)."]}}